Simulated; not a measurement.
{"formula": "C28H26N4S4", "space_group": "P-1", "property": "relaxed structure and formation energy", "method": {"name": "r²SCAN+rVV10", "program": "dft", "known_error": "On molecular and organic crystals with hydrogen in our tests, none with a Hubbard U, it put 14 formation energies 0.1 eV per atom below their measured enthalpies, and made volumes 5% too small, on average. Its competing phases and elements may have used any of our builds. Put on one zero, their energies agreed within 0.13 meV per atom in nine of ten, but about one magnetic run in fifty ended in another state."}, "notes": ["The hull is built from a list of measured and predicted phases of these elements, in the same method. Most of those were relaxed by a learned potential and then loosely by DFT, which in a few left the potential's cell as it was.", "The formation energy leaves out zero-point energy, which matters with so much hydrogen.", "The cohesive energy is relative to free atoms, and not to free molecules.", "An organic compound can lie far above the hull and still keep, since its bonds change only over high barriers.", "The groups are judged by their atoms' distances, and leave out bonds to metals.", "A label such as C1 counts that element's sites, in the structure's order.", "The formation energy is relative to graphite, H₂ molecules, N₂ molecules and orthorhombic S₈.", "Our list of phases has no other structure of this formula, so none was compared."], "caution": "Some of these results are doubtful; see the notes after them.", "structure": {"cell": {"a": 5.253, "b": 7.105, "c": 18.061, "alpha": 94.24, "beta": 95.89, "gamma": 111.01}, "sites": [["C", "2i", 0.0266, 0.5033, 0.2642], ["C", "2i", 0.0392, 0.5239, 0.8146], ["C", "2i", 0.1193, 0.0648, 0.9854], ["C", "2i", 0.1781, 0.579, 0.146], ["C", "2i", 0.1891, 0.3377, 0.5171], ["C", "2i", 0.2618, 0.1267, 0.1141], ["C", "2i", 0.2808, 0.1258, 0.6158], ["C", "2i", 0.2949, 0.6472, 0.8542], ["C", "2i", 0.332, 0.171, 0.0414], ["C", "2i", 0.3263, 0.1899, 0.5382], ["C", "2i", 0.4103, 0.9485, 0.7207], ["C", "2i", 0.4423, 0.192, 0.2537], ["C", "2i", 0.4308, 0.9874, 0.6395], ["C", "2i", 0.4645, 0.2259, 0.1735], ["H", "2i", 0.0303, 0.7233, 0.4779], ["H", "2i", 0.0596, 0.0491, 0.6177], ["H", "2i", 0.21, 0.3739, 0.4598], ["H", "2i", 0.1932, 0.8819, 0.7283], ["H", "2i", 0.2243, 0.123, 0.2602], ["H", "2i", 0.2794, 0.4802, 0.5546], ["H", "2i", 0.2502, 0.0545, 0.4969], ["H", "2i", 0.35, 0.2625, 0.6567], ["H", "2i", 0.3521, 0.9421, 0.3678], ["H", "2i", 0.3461, 0.8427, 0.6029], ["H", "2i", 0.452, 0.7401, 0.4633], ["H", "2i", 0.4751, 0.664, 0.7097], ["H", "2i", 0.4971, 0.0926, 0.7574], ["N", "2i", 0.0929, 0.5288, 0.3285], ["N", "2i", 0.3566, 0.6624, 0.1133], ["S", "2i", 0.0717, 0.0479, 0.888], ["S", "2i", 0.335, 0.6556, 0.9522]], "relaxed_in": "r²SCAN+rVV10", "before_relaxation": {"source": "a measured one from the Crystallography Open Database", "space_group": "P-1", "cell": {"a": 5.27, "b": 7.28, "c": 18.461, "alpha": 92.72, "beta": 96.98, "gamma": 110.79}, "sites": [["C", "2i", 0.0179, 0.4909, 0.2611], ["C", "2i", 0.0457, 0.5352, 0.8172], ["C", "2i", 0.1191, 0.0641, 0.9859], ["C", "2i", 0.174, 0.5708, 0.1446], ["C", "2i", 0.1843, 0.3321, 0.5174], ["C", "2i", 0.2606, 0.1215, 0.1124], ["C", "2i", 0.2847, 0.1293, 0.6174], ["C", "2i", 0.2971, 0.6555, 0.8563], ["C", "2i", 0.3299, 0.1671, 0.0409], ["C", "2i", 0.3333, 0.1949, 0.5414], ["C", "2i", 0.4149, 0.9564, 0.7232], ["C", "2i", 0.4373, 0.1812, 0.2496], ["C", "2i", 0.4402, 0.9977, 0.6438], ["C", "2i", 0.4618, 0.2174, 0.1707], ["H", "2i", 0.0131, 0.7347, 0.4825], ["H", "2i", 0.0859, 0.0568, 0.6166], ["H", "2i", 0.2177, 0.3668, 0.4679], ["H", "2i", 0.2181, 0.8956, 0.7281], ["H", "2i", 0.2408, 0.1215, 0.2549], ["H", "2i", 0.2526, 0.4524, 0.5514], ["H", "2i", 0.2703, 0.0769, 0.5054], ["H", "2i", 0.341, 0.2479, 0.6529], ["H", "2i", 0.3635, 0.9372, 0.361], ["H", "2i", 0.3674, 0.8711, 0.6122], ["H", "2i", 0.4674, 0.7364, 0.4585], ["H", "2i", 0.4833, 0.6911, 0.7196], ["H", "2i", 0.4926, 0.083, 0.7548], ["N", "2i", 0.0811, 0.515, 0.3235], ["N", "2i", 0.35, 0.6542, 0.1135], ["S", "2i", 0.072, 0.0506, 0.8902], ["S", "2i", 0.338, 0.6621, 0.9525]]}}, "values": {"formation_energy_eV_per_atom": 0.044, "energy_above_hull_meV_per_atom": 233, "cohesive_energy_eV_per_atom": 4.92, "band_gap_eV": 0.89, "gap_is_direct": false, "least_direct_gap_eV": 0.91, "density_g_per_cm3": 1.46, "volume_Å3_per_atom": 10.02, "magnetic_order": "none", "covalent_groups_of_non_metals_per_formula_unit": {"C28H26N4S4": 1}, "dimensions_of_bonding": 0, "is_polar": false, "nearest_neighbours_Å": {"C–H": 1.09, "C–N": 1.16, "C–C": 1.37, "C–S": 1.73}, "neighbours": {"C1 and C4": "1 N at 1.16 Å and 1 C at 1.41 Å (N–C–C 177 to 179°)", "C2": "3 C (1 at 1.40 and 2 at 1.41 Å)", "C3, C6, C8 and C9": "2 C at 1.37 to 1.44 Å (112 to 129° apart) and 1 S at 1.73 to 1.75 Å", "C5": "3 H at 1.09 Å and 1 C at 1.52 Å", "C7, C10, C11, C12 and C13": "2 H at 1.09 to 1.10 Å (106 to 107° apart) and 2 C at 1.49 to 1.54 Å (C–C–C 112 to 113°)", "C14": "3 C (1 at 1.38, 1 at 1.43 and 1 at 1.49 Å)", "H1, H2, H3, H4, H5, H6, H7, H8, H9, H10, H11, H12 and H13": "1 C at 1.09 to 1.10 Å", "N1 and N2": "1 C at 1.16 Å", "S1 and S2": "2 C at 1.73 to 1.75 Å (90 to 91° apart)"}, "lowest_mixture_of_other_formulas": [{"formula": "C", "share_of_atoms": 0.411}, {"formula": "(NH4)2S", "space_group": "Fm-3m", "share_of_atoms": 0.266, "formation_energy_eV_per_atom": -0.377, "structure_is_from": "OQMD"}, {"formula": "CH4", "space_group": "I-43m", "share_of_atoms": 0.202, "formation_energy_eV_per_atom": -0.258, "structure_is_from": "the Materials Project"}, {"formula": "(NH4)2S5", "space_group": "P2_1/c", "share_of_atoms": 0.121, "formation_energy_eV_per_atom": -0.3, "structure_is_from": "the Materials Project"}], "energy_above_that_mixture_meV_per_atom": 233}, "measured": ["Measured at 133 K: a = 5.270 Å, b = 7.280 Å, c = 18.461 Å, α = 92.72°, β = 96.98° and γ = 110.79° (Wu et al., RSC Adv., 2014; COD 7235296). The relaxed volume is 5.0% smaller. In the measured cell, the relaxed fractional coordinates put every atom but H within 0.13 Å of its measured place, and every H within 0.26 Å. A measured place of H is often rough, above all where it was found with X-rays, which hardly see H and put it too near the atom that it is bonded to.", "Measured: volume 10.55 Å³/atom (133 K, diffraction)."], "notes_on_the_results": {"notes": ["DFT reaches this structure both by itself and after a learned potential has taken the relaxation's first steps. No distortion of lower symmetry was looked for, except any that an order of spins or orbitals brings, so the crystal may be unstable against one.", "The strongest bonds, judged by their lengths, form separate C₂₈H₂₆N₄S₄ groups, and the shortest contact between those is H–H at 2.20 Å. Between atoms other than H it is N–S at 2.90 Å.", "No moments survive from a start with parallel spins.", "The band gap is indirect, from the zone-boundary point k = (−0.5, 0.5, 0.5) to a point near k = (−0.35, 0.21, 0.25). At their nearest, the two edges' k-points lie 0.28 Å⁻¹ apart. The least direct gap lies at the zone-boundary point k = (−0.5, 0.5, 0.5). Here k is in the reciprocal axes of the conventional cell.", "In our tests on crystals of molecules, so narrow a gap in r²SCAN+rVV10 was typically 25 to 40% narrower than HSE06's, which may itself be too narrow."]}, "run_times": {"relaxation_and_ground_state": ["The learned potential PET-MAD, first guess at the structure, which DFT may not use (62 atoms): 65 s on 4 vCPUs (AMD EPYC).", "r²SCAN+rVV10 single point, 2 runs (62 atoms, spin-polarised): 15 s (20 k-points) and 16 s (18 k-points) on 16 vCPUs (AMD EPYC).", "r²SCAN+rVV10 relaxation, 5 runs (62 atoms): from 15 s (20 k-points, 5 steps) to 45 s (30 k-points, 11 steps) on 16 vCPUs (AMD EPYC), summing to 2.1 min.", "r²SCAN+rVV10 single point with band energies, 2 runs (62 atoms, 40 k-points): 27 s (bands at 61 k-points) and 28 s (bands at 140 k-points) on 16 vCPUs (AMD EPYC).", "Together these used 61 vCPU-minutes."]}}